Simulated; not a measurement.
{"formula": "Al2(CN2)3", "space_group": "R-3c", "property": "surface energy and band edges", "of": {"face": "(1 1 -2 0)", "termination": "CN4, with 2 C at 0.19 Å beneath it as cut"}, "method": {"name": "r²SCAN on a slab, with HSE06 for the band edges that are marked so", "program": "dft", "known_error": "In our tests on ten faces, ionisation energies were on average 0.4 eV off in HSE06 and 0.8 in r²SCAN, and up to 1.1 and 1.7 too low (MgO), and seven faces' affinities 0.3 and 0.4 eV off on average, and up to 0.9 and 1.2; the surface energy is untested."}, "notes": ["The band edges are the crystal's own, and leave out the face's states in the gap.", "The cut breaks 9.3 Al–N (1.98 to 2.04 Å) bonds per nm², for the two new faces together.", "The slab is bare and stoichiometric. A learned potential (PET-OMat) chose its cut and starting positions, from which r²SCAN relaxed it, with its middle held. A reconstruction may have been missed.", "The remaining notes are on the crystal's structure and ground state.", "The gap in r²SCAN is typically 20 to 30% too narrow, by our tests."], "values": {"surface_energy_J_per_m2": 0.66, "ionisation_energy_eV": 7.69, "electron_affinity_eV": 4.28, "ionisation_energy_hse06_eV": 8.24, "electron_affinity_hse06_eV": 4.05, "gap_at_face_eV": 1.93, "filled_surface_states_above_valence_top_eV": 1.48, "tensile_surface_stress_averaged_over_directions_N_per_m": 1.3, "outer_atoms_move_out_from_slab_middle_A": {"C": 0.03, "N": -0.01}}, "structure": {"cell": {"a": 5.429, "c": 27.472}, "sites": [["Al", "12c", 0, 0, 0.1652], ["C", "18e", 0.3137, 0, 0.25], ["N", "36f", 0.001, 0.3874, 0.54]], "relaxed_in": "r²SCAN", "starting_structure": "a calculated one from the Alexandria database", "slab": {"atoms": 132, "thickness_A": 16.3, "surface_cell": {"a": 9.4, "b": 9.68, "gamma": 71.1}}}, "ground_state": {"method": "r²SCAN", "program": "dft", "energy_above_hull_meV_per_atom": 70, "magnetic_order": "none"}, "run_times": {"this_property": ["The learned potential PET-OMat, first guess at the structure, which DFT may not use (22 atoms): 10 s on 4 vCPUs (Intel Xeon).", "The learned potential PET-OMat, screening and relaxations of candidate slabs, 4 runs: from 2.9 min (at most 128 atoms, 1 face) to 13 min (at most 128 atoms, 12 faces) on 16 vCPUs (AMD EPYC), summing to 26 min.", "r²SCAN relaxation in a fixed cell, 3 runs (cell with vacuum): from 26 s (66 atoms, 6 k-points, 6 steps) to 1.7 min (88 atoms, 4 k-points, 7 steps) on 4 vCPUs, summing to 2.7 min.", "r²SCAN relaxation in a fixed cell, 3 runs (cell with vacuum): from 27 s (110 atoms, 6 k-points, 5 steps) to 39 s (132 atoms, 4 k-points, 6 steps) on 16 vCPUs (AMD EPYC), summing to 98 s.", "r²SCAN single point, 6 runs: from 7 s (22 atoms, 72 k-points) to 47 s (88 atoms, 9 k-points, cell with vacuum) on 4 vCPUs, summing to 3.0 min.", "r²SCAN single point, 6 runs (cell with vacuum): from 6 s (66 atoms, 6 k-points) to 45 s (132 atoms, 9 k-points) on 16 vCPUs (AMD EPYC), summing to 2.4 min.", "r²SCAN single point with band energies, 3 runs (cell with vacuum): from 57 s (110 atoms, 12 k-points, bands at 18 k-points) to 73 s (132 atoms, 9 k-points, bands at 14 k-points) on 16 vCPUs (AMD EPYC), summing to 3.1 min.", "r²SCAN single point with band energies, 2 runs (22 atoms, bands at 1 k-point): 9 s (25 k-points) and 9 s (32 k-points) on 4 vCPUs (AMD EPYC).", "HSE06 single point with band energies (22 atoms, 25 k-points, bands at 2 k-points): 13 s on 16 vCPUs (AMD EPYC).", "HSE06 single point, 3 runs (cell with vacuum): from 48 s (66 atoms, 6 k-points) to 83 s (88 atoms, 4 k-points) on 16 vCPUs (AMD EPYC), summing to 3.2 min.", "Together these used 10 vCPU-hours.", "These runs were for 3 cuts of its faces together."]}}